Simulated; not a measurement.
{"material": "amorphous Hf₅₂Al₃₃Si₁₅ oxide", "family": "amorphous high-κ oxides", "design": {"base": "Hf", "second": "Si", "second_percent": 15, "third": "Al", "third_percent": 33, "fourth": null, "fourth_percent": 0, "nitrogen": 0}, "nominal_atomic_percent": {"Al": 11.64, "Hf": 18.34, "O": 64.73, "Si": 5.29}, "method": "One cell of this glass, which learned potentials quenched from the melt and DFT then relaxed. One cell's values scatter about the glass's. Springs kept the hot anions from pairing. So fast a quench leaves more disorder than a real glass has, and the composition may really crystallise or unmix. VASP then calculated the cells in r²SCAN+rVV10 at one k-point, without spin. A cell counts as relaxed if no force is over 0.15 eV/Å. A learned potential proposes how the ions follow a strain or a field, and directions in which it slides are pinned. That can leave one cell's modulus a fifth too high. The moduli are Voigt's averages, an upper bound. Neighbours are counted within 1.32 times the cation's usual distance to its three nearest anions, and their means are over the cations. The mean bond length averages each kind of bond's median. The formation energy is from the elements' crystals and molecules, whose runs had their own cutoff and k-meshes, with no correction. The electrons' responses are plain r²SCAN's. The spectrum is of independent electrons on a finer mesh, with the empty bands raised by HSE06's shift. Tauc's line is fitted where α is 30,000 to 200,000 per cm, and no gap is given where it ends well below the cells' lowest transitions. The index is at 633 nm, from ε∞ in a finite field, with that spectrum's dispersion.", "check_against_measurements": {"summary": "Against measurements on dense films and bulk glasses of oxides and oxynitrides, this method's mean error, and its root-mean-square error in a change, were: density 1% low and 5% (45 cases); Young's modulus 18% low and 21% (29 cases); index 1% high and 3% (34 cases); dielectric constant κ 3% low and 37% (76 cases); Tauc gap 13% low and 23% (31 cases, and 1 with no value). Over amorphous materials of all sorts, they were 1% high and 2% for 50 bond lengths, and 1% high and 13% for 53 coordination numbers. No formation energy or thermal conductivity was compared.", "properties": {"density": {"bar": "met", "least_change_taken_as_resolved": "12%"}, "Young's modulus": {"bar": "missed, with an error in a change of 21% (23% among films), against a bar of 11% and 64% for predicting no change", "least_change_taken_as_resolved": "26%"}, "refractive index": {"bar": "missed, with an error in a change of 4.1% among films, against a bar of 3.5% and 19% for predicting no change", "least_change_taken_as_resolved": "7%"}, "dielectric constant κ": {"bar": "missed, with an error in a change of 37% (45% among films), against a bar of 15% and 90% for predicting no change", "least_change_taken_as_resolved": "57%"}, "Tauc gap": {"bar": "missed, with an error in a change of 23%, against a bar of 9% and 39% for predicting no change", "least_change_taken_as_resolved": "26%"}, "mean bond length": {"bar": "missed, with an error in a change of 2.7% among films, against a bar of 2% and 22% for predicting no change", "least_change_taken_as_resolved": "4%"}, "mean coordination number": {"bar": "missed, with an error in a change of 13% (15% among films), against a bar of 10% and 69% for predicting no change", "least_change_taken_as_resolved": "17%"}}}, "atoms_in_the_cell": {"Al": 12, "Hf": 18, "O": 66, "Si": 6}, "density_g_per_cm3": 6.539, "youngs_modulus_gpa": 138.238, "mean_coordination": 5.417, "mean_bond_length_angstrom": 1.961, "formation_energy_ev_per_atom": -3.426, "static_dielectric_constant": 12.147, "refractive_index": 1.877, "tauc_gap_ev": 6.066, "bulk_modulus_gpa": 123.636, "shear_modulus_gpa": 52.616, "electronic_dielectric_constant": 3.444, "hse06_gap_between_levels_at_gamma_ev": 5.887, "failures": [], "structure_from_the_learned_potential": {"cubic_cell_side_angstrom": 10.674, "positions_angstrom": {"Al": [[9.984, 6.671, 8.829], [10.507, 9.223, 9.737], [4.31, 2.256, 8.663], [5.233, 3.291, 3.589], [6.844, 2.251, 1.662], [10.422, 5.797, 6.077], [8.382, 3.604, 4.395], [4.018, 0.48, 2.269], [4.12, 5.027, 7.507], [5.721, 10.487, 10.326], [8.0, 5.005, 0.43], [6.194, 0.502, 7.604]], "Hf": [[3.159, 8.454, 0.479], [9.592, 0.713, 7.165], [5.157, 7.781, 8.205], [2.209, 2.885, 5.867], [3.124, 5.834, 2.856], [0.588, 4.125, 3.668], [5.117, 5.174, 0.164], [3.328, 9.028, 5.182], [7.521, 2.505, 9.25], [2.085, 0.198, 8.12], [6.327, 8.088, 1.221], [7.405, 5.08, 7.097], [8.509, 7.002, 3.53], [2.56, 3.124, 0.231], [0.113, 6.401, 1.13], [10.388, 3.447, 9.952], [1.124, 0.295, 1.24], [5.536, 6.598, 4.824]], "O": [[3.452, 3.422, 7.402], [4.899, 5.855, 8.886], [7.849, 0.805, 8.167], [6.521, 9.419, 8.105], [1.683, 9.846, 10.172], [3.533, 4.564, 1.319], [6.876, 6.477, 0.206], [6.419, 1.504, 10.629], [2.58, 4.121, 3.976], [4.153, 10.595, 4.036], [7.008, 3.201, 3.423], [4.519, 6.973, 1.276], [3.794, 7.465, 3.988], [4.941, 8.18, 6.164], [5.92, 2.355, 7.932], [4.942, 10.015, 1.248], [0.274, 7.558, 10.16], [8.819, 5.849, 1.906], [10.069, 7.37, 5.141], [2.587, 9.749, 1.952], [10.632, 0.242, 2.843], [1.487, 8.901, 4.518], [2.04, 7.028, 1.433], [1.475, 4.336, 9.756], [1.145, 2.081, 4.269], [7.289, 9.672, 0.13], [4.93, 5.052, 3.634], [10.398, 7.763, 2.683], [2.726, 1.55, 1.61], [5.975, 0.483, 5.881], [0.678, 6.873, 7.599], [0.836, 4.343, 5.936], [1.069, 1.534, 6.982], [5.17, 1.923, 2.41], [4.769, 0.376, 8.82], [1.342, 6.242, 3.938], [0.138, 10.244, 8.308], [5.061, 8.645, 10.036], [9.617, 5.476, 10.179], [7.089, 7.187, 7.672], [4.331, 2.477, 4.935], [9.049, 8.255, 8.908], [5.452, 5.229, 6.381], [9.65, 2.745, 3.44], [9.558, 2.489, 8.47], [6.494, 4.068, 1.046], [4.366, 3.452, 9.958], [7.304, 4.496, 9.027], [9.561, 0.914, 5.229], [9.538, 5.073, 4.408], [7.493, 6.3, 5.183], [3.347, 0.522, 6.318], [7.977, 0.865, 1.956], [2.905, 7.598, 9.226], [8.628, 3.235, 0.292], [8.709, 9.509, 6.68], [0.76, 4.572, 1.734], [6.496, 7.32, 3.134], [9.315, 5.695, 7.444], [9.853, 10.112, 0.466], [8.0, 3.533, 6.078], [0.647, 2.053, 0.31], [8.131, 8.82, 2.224], [3.122, 6.365, 6.972], [2.685, 1.693, 9.275], [2.444, 8.909, 7.137]], "Si": [[0.584, 7.684, 4.068], [10.373, 1.349, 3.944], [2.19, 7.392, 7.796], [8.394, 10.157, 1.286], [7.932, 8.634, 7.748], [4.583, 0.926, 5.295]]}}, "structure_relaxed_by_dft": {"cubic_cell_side_angstrom": 10.653, "positions_angstrom": {"Al": [[9.967, 6.658, 8.809], [10.481, 9.202, 9.713], [4.294, 2.256, 8.648], [5.218, 3.293, 3.567], [6.822, 2.238, 1.664], [10.386, 5.774, 6.058], [8.36, 3.578, 4.391], [3.994, 0.477, 2.261], [4.104, 5.022, 7.492], [5.704, 10.452, 10.3], [7.996, 4.983, 0.412], [6.184, 0.5, 7.593]], "Hf": [[3.166, 8.444, 0.487], [9.573, 0.714, 7.144], [5.125, 7.774, 8.179], [2.223, 2.868, 5.84], [3.107, 5.812, 2.851], [0.582, 4.108, 3.682], [5.124, 5.163, 0.158], [3.33, 9.016, 5.152], [7.505, 2.493, 9.243], [2.073, 0.207, 8.108], [6.322, 8.065, 1.22], [7.375, 5.068, 7.086], [8.5, 6.967, 3.518], [2.556, 3.135, 0.248], [0.129, 6.374, 1.12], [10.377, 3.446, 9.897], [1.116, 0.299, 1.219], [5.529, 6.594, 4.806]], "O": [[3.44, 3.417, 7.392], [4.88, 5.853, 8.867], [7.836, 0.789, 8.176], [6.495, 9.401, 8.096], [1.682, 9.829, 10.152], [3.563, 4.543, 1.333], [6.877, 6.456, 0.209], [6.393, 1.486, 10.612], [2.585, 4.094, 4.0], [4.126, 10.594, 4.029], [6.99, 3.192, 3.411], [4.517, 6.961, 1.269], [3.783, 7.456, 3.968], [4.939, 8.178, 6.136], [5.908, 2.349, 7.915], [4.924, 9.983, 1.248], [0.284, 7.545, 10.137], [8.825, 5.809, 1.888], [10.034, 7.35, 5.133], [2.575, 9.742, 1.957], [10.601, 0.223, 2.825], [1.475, 8.89, 4.525], [2.044, 7.023, 1.438], [1.478, 4.367, 9.746], [1.136, 2.06, 4.262], [7.273, 9.647, 0.133], [4.922, 5.049, 3.625], [10.384, 7.729, 2.67], [2.713, 1.555, 1.607], [5.958, 0.447, 5.872], [0.672, 6.877, 7.58], [0.826, 4.335, 5.913], [1.045, 1.522, 6.963], [5.148, 1.915, 2.401], [4.745, 0.372, 8.803], [1.34, 6.229, 3.952], [0.13, 10.226, 8.299], [5.059, 8.621, 10.017], [9.609, 5.46, 10.15], [7.058, 7.168, 7.662], [4.352, 2.492, 4.932], [9.024, 8.236, 8.9], [5.43, 5.222, 6.365], [9.632, 2.742, 3.42], [9.534, 2.484, 8.427], [6.497, 4.036, 1.035], [4.361, 3.453, 9.938], [7.282, 4.494, 9.032], [9.506, 0.92, 5.204], [9.505, 5.052, 4.402], [7.482, 6.286, 5.19], [3.331, 0.583, 6.313], [7.969, 0.869, 1.953], [2.905, 7.595, 9.209], [8.635, 3.218, 0.274], [8.692, 9.487, 6.667], [0.837, 4.574, 1.754], [6.497, 7.294, 3.128], [9.288, 5.684, 7.435], [9.831, 10.096, 0.455], [7.989, 3.515, 6.077], [0.641, 2.067, 0.31], [8.124, 8.794, 2.225], [3.126, 6.377, 6.955], [2.67, 1.702, 9.266], [2.461, 8.911, 7.121]], "Si": [[0.576, 7.671, 4.068], [10.339, 1.334, 3.925], [2.182, 7.398, 7.78], [8.382, 10.134, 1.289], [7.907, 8.614, 7.737], [4.582, 0.938, 5.287]]}}, "run_times": ["melt and quench on the learned potential PET-MAD-S 1.6 (with VASP's single points, to correct its pressure), 6 runs (97 to 102 atoms): 6,352 to 9,138 s each on 4 vCPUs (AMD EPYC).", "r²SCAN+rVV10 relaxation in VASP, 6 runs (97 to 102 atoms): 208 to 1,040 s each on 16 vCPUs (AMD EPYC, Intel Xeon).", "r²SCAN response to a field in VASP, 4 runs (99 to 102 atoms): 1,426 to 2,015 s each on 16 vCPUs (AMD EPYC).", "r²SCAN+rVV10 force constants in VASP, 4 runs (99 to 102 atoms): 504 to 918 s each on 16 vCPUs (AMD EPYC).", "r²SCAN+rVV10 elastic constants in VASP, 6 runs (97 to 102 atoms): 820 to 1,168 s each on 16 vCPUs (AMD EPYC).", "HSE06 levels in VASP, 4 runs (99 to 102 atoms): 141 to 249 s each on 16 vCPUs (AMD EPYC, Intel Xeon).", "r²SCAN optical spectrum in VASP, 4 runs (99 to 102 atoms): 407 to 681 s each on 16 vCPUs (AMD EPYC)."]}